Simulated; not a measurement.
{"formula": "SrCa5Bi6", "space_group": "P2/m", "property": "orbital make-up of the electronic states", "method": {"name": "r²SCAN+rVV10, with Löwdin's projections of the states", "program": "our DFT code", "known_error": "In our tests on 61 crystals, our DFT code and VASP agreed within 0.05 eV on a centre and 1 point on a share nine times in ten, but another choice of orbitals often changes a share by 10 to 60% of itself, and typically moves a centre by 0.1 eV, or by 0.3 for an early metal's d and 0.7 for a metal's p."}, "notes": ["Our DFT code projects the states on free atoms' orbitals, made orthogonal by Löwdin's method, and our own script averages over energy, so counts and shares are approximate.", "A shell's centre is the mean energy of the middle 80% of its filled states, over all its element's atoms, and its marks are the means around their 10% and 90% points. Its count includes its share of the bonds, so a formally empty shell has one too.", "Energies are from the Fermi level, and states are counted down to −17 eV. A shell may have gaps between its marks, so its centre is a mean and needn't be a level. Weight in a distant band can pull a mark far out, and the centre too.", "Densities of states are of both spins, and are converged to about 5%, except beside narrow peaks and in dips. Those at the Fermi level are averaged over about 0.1 eV, so beside a steep edge they take in its tail.", "The rest of the states lies in shells that aren't named, such as most elements' outer s, or in no orbital, as between the atoms. Most metals' empty p shells aren't projected on, so their neighbours' counts and shares take in part of that weight.", "The empty d shells of Sr and Ca are projected on for the shares, and not for the counts.", "The d shells of Sr and Ca are wide enough to take in part of the neighbours' states, so their weight at the Fermi level can be too high.", "These states are calculated without spin–orbit coupling, which would split Bi 6p."], "structure": {"cell": {"a": 5.592, "b": 8.029, "c": 8.429, "beta": 99.49}, "sites": [["Sr", "1a", 0, 0, 0], ["Ca", "1b", 0, 0.5, 0], ["Ca", "2m", 0.3565, 0, 0.673], ["Ca", "2n", 0.3558, 0.5, 0.6746], ["Bi", "2j", 0.5, 0.2569, 0], ["Bi", "4o", 0.1455, 0.2517, 0.3549]], "relaxed_in": "r²SCAN+rVV10", "starting_structure": "a calculated one from the Alexandria database"}, "values": {"filled_shells": {"Bi 6s": {"electrons_per_atom": 1.9, "centre_eV": -10.71, "lower_mark_eV": -11.7, "upper_mark_eV": -8.2}, "Bi 6p": {"electrons_per_atom": 4.3, "centre_eV": -2.24, "lower_mark_eV": -3.8, "upper_mark_eV": -0.6}}, "states_at_the_fermi_level_per_eV_per_atom": 0.27, "mean_states_per_eV_per_atom_in_ranges_from_the_fermi_level": {"−1.5 to 0 eV": 0.52, "−0.3 to 0 eV": 0.34, "0 to 0.3 eV": 0.29, "0 to 1.5 eV": 0.4}, "shares_at_the_fermi_level_percent": {"Bi 6p": 68, "Ca 3d": 21, "Sr 4d": 5, "Bi 6s": 2, "the rest": 4}, "states_at_the_fermi_level_per_eV_per_atom_of_its_element": {"Sr 4d": 0.17, "Ca 3d": 0.13, "Bi 6s": 0.01, "Bi 6p": 0.36}}, "ground_state": {"method": "r²SCAN+rVV10", "program": "our DFT code", "energy_above_hull_meV_per_atom": 81, "magnetic_order": "none"}, "notes_on_the_results": {"notes": ["Within 1.5 eV of the Fermi level the density of states, per eV and atom and averaged over about 0.1 eV, is highest (0.79) at the upper end of that range. Within 1.5 eV of the Fermi level it is lowest (0.27) at the Fermi level."]}, "run_times": {"this_property": ["Our DFT code, r²SCAN+rVV10 single point with density of states, 2 runs (12 atoms, 175 k-points, 768-point k-mesh for the density of states): 54 to 57 s each on 16 vCPUs (AMD EPYC).", "Of these, the runs added for the analysis of the shells (methods run: r²SCAN+rVV10) used 15 vCPU-minutes.", "Of these, the runs added for the analysis of the Fermi level (methods run: r²SCAN+rVV10) used 14 vCPU-minutes.", "A calculation may also rest on runs that weren't added for it."]}}